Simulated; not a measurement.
{"formula": "TiPd2Bi", "space_group": "P4/mmm", "property": "electric field gradients and quadrupole couplings", "method": {"name": "r²SCAN", "program": "our DFT code", "known_error": "In our tests on 74 crystals, 83 quadrupole couplings of various elements lay typically 10% from the measured ones, and within 25% four times in five, though small ones can be far off."}, "notes": ["The gradients are for atoms at rest. Vzz is the tensor's principal value of largest size. A coupling is the size of eQVzz/h, for the isotope's tabulated quadrupole moment Q (Stone, IAEA, INDC(NDS)-0833, 2021, and for Bi arXiv:2503.19488). The gradients are calculated with harder PAW data than usual, which can change the gradients at elements other than Bi by about a tenth.", "Spin–orbit coupling is left out, which can move the gradients at and beside Bi. In our tests it moved some heavy elements' by next to nothing, and Bi's in Bi₂Se₃ by over half.", "The gradient at Pd is what is left of large parts that cancel. In our repeats of gradients over 0.3 × 10²¹ V/m² that passed our other checks, our DFT code's and VASP's sizes differed by over a quarter at 3 of 36 sites of Pd and 12 of 55 of Pt."], "caution": "Some of these results are doubtful; see the notes after them.", "values": {"sites": {"Ti": {"Vzz_1e21_V_per_m2": 3.24, "asymmetry": 0.0, "isotope": "49Ti", "quadrupole_coupling_size_MHz": 19.3, "highest_NQR_line_MHz": 4.14}, "Pd": {"Vzz_1e21_V_per_m2": -6.49, "asymmetry": 0.0, "isotope": "105Pd", "quadrupole_coupling_size_MHz": 104, "highest_NQR_line_MHz": 31.1}, "Bi": {"Vzz_1e21_V_per_m2": -32.4, "asymmetry": 0.0, "Vzz_axis": "along c (towards a neighbouring Ti)", "isotope": "209Bi", "quadrupole_coupling_size_MHz": 331, "highest_NQR_line_MHz": 55.2}}}, "structure": {"cell": {"a": 3.384, "c": 6.409}, "sites": [["Ti", "1a", 0, 0, 0], ["Pd", "2h", 0.5, 0.5, 0.2079], ["Bi", "1b", 0, 0, 0.5]], "relaxed_in": "r²SCAN", "starting_structure": "a calculated one from the Alexandria database"}, "ground_state": {"method": "r²SCAN", "program": "our DFT code", "energy_above_hull_meV_per_atom": 77, "magnetic_order": "none"}, "notes_on_the_results": {"notes": ["By Löwdin's projections, Bi's p orbital along the axis of Vzz holds 1.25 electrons, and the two across it 1.05 each on average. These counts move charge from anions to cations, so they compare only between sites with like neighbours, and to about 0.03 electron. In our tests such counts followed large changes of a gradient, but not always those of about 10%.", "At Ti and Pd, a coarser mesh of k-points may change the gradient by up to a quarter, or by 0.04 × 10²¹ V/m² where it is small."]}, "run_times": {"this_property": ["Our DFT code, r²SCAN single point with electric field gradients (4 atoms, 13,750 k-points, 800 eV cutoff): 45 s on 16 vCPUs (AMD EPYC).", "Our DFT code, r²SCAN single point with electric field gradients (4 atoms, 5,202 k-points, 800 eV cutoff): 60 s on 4 vCPUs (AMD EPYC).", "Our DFT code, r²SCAN single point (4 atoms, 2,744 k-points): 21 s on 4 vCPUs (AMD EPYC).", "Together these used 17 vCPU-minutes."]}}